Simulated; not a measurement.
{"formula": "RbSn2Br5", "space_group": "I4/mcm", "property": "the gap in a hybrid whose share of exact exchange follows the crystal's screening", "method": {"name": "a dielectric-dependent hybrid, starting from the crystal as relaxed in r²SCAN+rVV10", "program": "dft", "run_in": "DD-r²SCANH with spin–orbit coupling", "in_general": "DD-r²SCANH is r²SCAN with a share 1/ε∞ of exact exchange at every range. Elements beyond Ni bring spin–orbit coupling, except beside some lanthanides. Zero-point motion, narrowing wide gaps by up to 1 eV, is omitted. Allowing for both, over 39 solids (Riemelmoser et al., 2026, Nat. Commun. 17, 8323) its mean error was 0.1 eV for gaps under 4.5 eV and 0.4 above. HSE06 rivals it only below 2 eV. The DFT code gives the permittivity and the levels, and our own scripts find the band edges among them.", "caveats": ["This hybrid has no fitted number, but its authors chose r²SCAN as its base by agreement with measured band gaps, and this crystal may have been among those compared."]}, "structure": {"cell": {"a": 8.355, "c": 14.604}, "sites": [["Rb", "4a", 0, 0, 0.25], ["Sn", "8h", 0.1777, 0.6777, 0], ["Br", "4c", 0, 0, 0], ["Br", "16l", 0.1605, 0.6605, 0.364]], "relaxed_in": "r²SCAN+rVV10", "starting_structure": "a calculated one from the Materials Project"}, "values": {"band_gap_by_DD-r²SCANH_in_eV": 3.65, "excess_of_the_least_direct_gap_over_the_band_gap_by_DD-r²SCANH_in_eV": 0.21, "electronic_permittivity_by_r²SCAN": 4.65}, "notes_on_the_results": {"notes": ["The DFT code calculated the crystal as relaxed in r²SCAN+rVV10, with no atom moved, in the dielectric-dependent hybrid DD-r²SCANH, which here is r²SCAN with 21.5% exact exchange at every range.", "That share is the inverse of the electronic permittivity, which by perturbation theory in r²SCAN is 4.65, the mean of the principal values 3.82, 5.07 and 5.07.", "Band gap in DD-r²SCANH, with spin–orbit coupling: 3.65 eV, indirect, from a point near k = (0.29, 0.28, 0.99) to the zone-boundary point k = (0, 0, 1). The least direct gap is 3.87 eV, at the zone-boundary point k = (0, 0, 1). Without the coupling the band gap is 3.72 eV. The change that the coupling makes was found on a coarser k-mesh. Here k is in the reciprocal axes of the conventional cell."]}, "run_times": {"this_calculation": ["r²SCAN DFPT permittivity and Born charges with their ground state (16 atoms, 32 k-points, further k-points of its own for the field's response): 12 s on 16 vCPUs (AMD EPYC).", "r²SCAN-based global hybrid single point with band energies, 2 runs (16 atoms): 40 s (2×2×2 k-mesh, bands at 3 k-points) and 1.8 min (16 k-points, bands at 4 k-points) on 16 vCPUs.", "r²SCAN+SOC single point with band energies (16 atoms, 16 k-points, with a search for the band edges over many further k-points): 31 s on 16 vCPUs (AMD EPYC).", "r²SCAN-based global hybrid+SOC single point with band energies (16 atoms, 2×2×2 k-mesh, bands at 3 k-points): 2.7 min on 32 vCPUs (AMD EPYC).", "Together these used 2.3 vCPU-hours."]}}